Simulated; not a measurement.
{"formula": "Ca2Mg(PO4)2·2H2O", "space_group": "P-1", "property": "lattice thermal conductivity", "of": {"temperature_K": 300}, "method": {"name": "the phonons' Boltzmann equation with three-phonon, four-phonon and isotope scattering, and wave-like tunnelling between branches, on forces from r²SCAN", "program": "The DFT code, phono3py 4.13 and FourPhonon 1.3, with our own scripts for the force constants", "known_error": "In our test of r²SCAN near 300 K on 44 crystals that are bonded in three dimensions, it lay typically 13% above single crystals' measured values and 50% above polycrystals', and one in ten was off by a factor of 2. None of those was a metal or a magnet, or held hydrogen."}, "notes": ["The conductivity is a mean over directions, for the perfect lattice as it is at 0 K, whether or not that survives to this temperature.", "The force constants were fitted to the forces in 142 randomly displaced supercells, with Born charges found by perturbation theory with r²SCAN.", "The strongest bonds set the cubic forces' share, which says little of a loosely held atom.", "The carriers' medians are weighted by the heat that each mode carries, and that of the free path needn't be the product of the other two. These medians follow whichever modes still carry the heat, so more scattering can raise them.", "Branches are counted from the lowest at each wavevector.", "The phonons' mesh has 343 wavevectors, and a listed mode's share of the heat is that of all its equivalent wavevectors together. The modes nearest Γ also stand for the longer waves that the mesh misses, so their shares, and those of the lowest frequencies, depend on the mesh.", "Tunnelling between branches is in the conductivity, and is left out of the shares of the heat and of the medians.", "Hydrogen's zero-point motion is large, and its effect on the force constants is left out. In our test, r²SCAN gave LiH 1.5 times its measured conductivity, and NaH 3 times a pressed pellet's.", "An element's sites are numbered in the order in which the structure lists them.", "Wavevectors q are in the reciprocal axes of the conventional cell.", "The remaining notes are on the crystal's structure and ground state.", "The gap in r²SCAN is typically 20 to 30% too narrow, by our tests."], "values": {"conductivity_W_per_m_K": 4.0, "conductivity_by_axis_W_per_m_K": {"a": 4.3, "b": 4.2, "c": 3.2}, "principal_conductivities_W_per_m_K": [3.2, 4.3, 4.5], "isotopically_pure_conductivity_W_per_m_K": 4.0, "conductivity_in_100_nm_grains_W_per_m_K": 3.3, "conductivity_by_axis_within_one_100_nm_grain_W_per_m_K": {"a": 3.6, "b": 3.5, "c": 2.6}, "frequency_below_which_heat_is_carried_in_100_nm_grains_cm-1": {"50%": 97, "90%": 232}, "percent_of_heat_by_the_lowest_three_branches_in_100_nm_grains": 68, "lattice_thermal_diffusivity_mm2_per_s": 1.6, "isochoric_heat_capacity_MJ_per_m3_K": 2.47, "heat_carriers": {"median_free_path_nm": 15, "median_speed_km_per_s": 3.7, "median_lifetime_ps": 4.0, "percent_of_heat_capacity_that_carries_half_the_heat": 1.1}, "frequency_below_which_heat_is_carried_cm-1": {"50%": 87, "90%": 213}, "percent_of_heat_by_frequency_cm-1": {"0 to 50": 18, "50 to 100": 41, "100 to 150": 21, "150 to 200": 8, "200 to 250": 4, "250 to 300": 2, "300 to 350": 1, "over 350": 4}, "percent_of_heat_by_branch": {"1": 26, "2": 28, "3": 20, "4": 4, "5": 3, "6": 2, "7 to 57": 17}, "modes_that_carry_the_most_heat": [{"branch": 1, "at": "q = (1/7, 0, 0)", "equivalent_wavevectors": 2, "frequency_cm-1": 38, "speed_km_per_s": 3.9, "lifetime_ps": 24, "percent_of_heat": 2.6}, {"branch": 2, "at": "q = (0, 0, 1/7)", "equivalent_wavevectors": 2, "frequency_cm-1": 30, "speed_km_per_s": 3.9, "lifetime_ps": 30, "percent_of_heat": 2.5}, {"branch": 3, "at": "q = (0, 1/7, 0)", "equivalent_wavevectors": 2, "frequency_cm-1": 72, "speed_km_per_s": 7.4, "lifetime_ps": 6.9, "percent_of_heat": 2.4}, {"branch": 3, "at": "q = (0, 1/7, −1/7)", "equivalent_wavevectors": 2, "frequency_cm-1": 71, "speed_km_per_s": 7.1, "lifetime_ps": 7.3, "percent_of_heat": 2.4}, {"branch": 1, "at": "q = (0, 0, 1/7)", "equivalent_wavevectors": 2, "frequency_cm-1": 29, "speed_km_per_s": 3.8, "lifetime_ps": 27, "percent_of_heat": 2.1}, {"branch": 3, "at": "q = (0, 0, 1/7)", "equivalent_wavevectors": 2, "frequency_cm-1": 53, "speed_km_per_s": 6.9, "lifetime_ps": 7.0, "percent_of_heat": 1.8}, {"branch": 2, "at": "q = (1/7, −1/7, 0)", "equivalent_wavevectors": 2, "frequency_cm-1": 43, "speed_km_per_s": 4.2, "lifetime_ps": 14, "percent_of_heat": 1.8}, {"branch": 3, "at": "q = (1/7, −1/7, 0)", "equivalent_wavevectors": 2, "frequency_cm-1": 79, "speed_km_per_s": 6.9, "lifetime_ps": 5.0, "percent_of_heat": 1.7}], "heat_capacity_weighted_anharmonic_linewidth_percent_of_frequency": 2.3, "cubic_forces_at_classical_thermal_displacements_percent_of_harmonic": 16, "four_phonon_percent_of_heat_carrying_phonons_scattering": 11, "tunnelling_percent_of_conductivity": 10}, "structure": {"cell": {"a": 5.438, "b": 5.718, "c": 6.779, "alpha": 107.44, "beta": 97.22, "gamma": 108.65}, "sites": [["Ca", "2i", 0.3479, 0.6987, 0.2391], ["Mg", "1a", 0, 0, 0], ["H", "2i", 0.0803, 0.1698, 0.6831], ["H", "2i", 0.1457, 0.1231, 0.3974], ["P", "2i", 0.3359, 0.6658, 0.7559], ["O", "2i", 0.0686, 0.9497, 0.2779], ["O", "2i", 0.1063, 0.666, 0.8719], ["O", "2i", 0.2799, 0.3769, 0.6144], ["O", "2i", 0.3655, 0.8425, 0.6244], ["O", "2i", 0.4038, 0.2543, 0.0713]], "relaxed_in": "r²SCAN", "starting_structure": "a measured one from the Crystallography Open Database"}, "ground_state": {"method": "r²SCAN", "program": "dft", "energy_above_hull_meV_per_atom": 0, "magnetic_order": "none"}, "notes_on_the_results": {"notes": ["The direction of the lowest principal value lies 13° from c.", "The conductivity would be 13% higher without four-phonon scattering, and unchanged in the relaxation-time approximation.", "Our own correction for the longest sound waves, which phono3py's mesh samples poorly, gives 14% of the conductivity.", "The grains' walls are taken to scatter every phonon. The conductivity in grains includes 0.41 W/(m K) of tunnelling, which was calculated again with the walls' scattering added to the modes' widths. The values by axis within one grain include tunnelling.", "Tunnelling isn't calculated again for the mean values without four-phonon scattering and with one isotope of each element, but is held at 0.41 W/(m K).", "By the fitted force constants, the lowest optical mode at Γ is 108 cm⁻¹, with 54% of its kinetic energy on Ca and 38% on O (12% on O5); and the lowest mode of the waves that double the cell, at q = (0, 0, 1/2), is 78 cm⁻¹, moving the atoms mostly along b, with 44% of its kinetic energy on O (11% on O3 and 10% on O2), 29% on Ca and 17% on P. A mode can be low because its atoms are heavy, so these shares needn't show which atom is held most loosely.", "A separate calculation of its harmonic spectrum, by frozen waves, found no imaginary mode at its own wavevectors."]}, "run_times": {"this_property": ["Drawing of randomly displaced supercells: 4 s on 4 vCPUs (AMD EPYC).", "r²SCAN single point, 108 runs: from 6 s (76 atoms, 2×2×2 k-mesh) to 19 s (95 atoms, 2×2×2 k-mesh) on 16 vCPUs, summing to 20 min.", "r²SCAN single point, 38 runs: from 16 s (95 atoms, 2 k-points) to 31 s (57 atoms, 2×2×2 k-mesh) on 4 vCPUs, summing to 13 min.", "r²SCAN DFPT permittivity and Born charges with their ground state (19 atoms, 60 k-points, further k-points of its own for the field's response): 14 s on 16 vCPUs (AMD EPYC).", "phono3py and FourPhonon, phonon Boltzmann transport with three-phonon scattering and randomly sampled four-phonon processes, after a fit of force constants to given forces (19 atoms, 343 three-phonon q-points): 11 min on 16 vCPUs (AMD EPYC).", "Together these used 9.2 vCPU-hours."]}}